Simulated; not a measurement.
{"fragment": "IrCl(CO)3", "formula": "IrC3O3Cl", "covered_by": "CH3*, 12 in the cell, or 7.6 a nm²", "face": "IrSi(011)", "about": "Part of a network of reactions for the thermal atomic layer deposition of IrSi on itself. The slab was cut from the crystal at rev-vdW-DF2's lattice (a = 5.556, b = 3.295, c = 6.265 Å), and is 7.4 Å thick, with its lowest 50% of atoms held and Si outermost. In rev-vdW-DF2 it had the lowest surface energy, by only 1 to 3%, of 38 endings of 9 low-index faces that aren't polar, each in its smallest cell, at chemical potentials midway between those of the film's equilibria with its two neighbouring solids. In rev-vdW-DF2's tests of this slab with Cl, CO and an adatom, a finer k-mesh than the energies' moved an energy of adsorption by up to 0.03 eV (1.6%), and more held layers by 0.07 eV (4.1%), where the percentages are of those energies' mean size.", "method": "Plane-wave PAW DFT in our DFT code. rev-vdW-DF2 made the structures and vibrations, from starts that learned potentials proposed, and r²SCAN+rVV10, optB88-vdW and RPBE are single points on those structures. optB88-vdW is close kin to rev-vdW-DF2, so their agreement shows little. RPBE has no dispersion, so it binds large fragments too weakly, to the slab and to each other. A star marks what is adsorbed. Energies are electronic, with no zero-point energy unless they say so. PET-MAD ran with D3 dispersion. The slab is Ir48Si48, with its lowest 48 atoms held, in a cell of 1.57 nm² by 25 Å, with a dipole correction. Its k-mesh is 2×2 shifted for structures and 2×2 shifted for energies, which are extrapolated from a Gaussian smearing of 0.2 eV. Each energy had a search for lower electronic states. rev-vdW-DF2's also tested for a magnet, and the other methods have spin only where it found one. In a bond or a structure the slab's atoms are marked (s) and the layer's (l), and z is from the slab's highest atom under the layer alone. Atoms count as bonded within 1.22 times the sum of their covalent radii plus 0.1 Å, and hollows of different stacking aren't told apart. Wavenumbers are with the slab held still, so by the reduced mass the stretch of a bond to one of its atoms is too low, by up to about half where that atom is much the lighter. The layer is held still too, so the stretch of a heavy atom's bond to one of its light atoms can be several times too low. The layer's copies are spectators, and whatever the equation names is added to them. Every structure has that same count, which stay whole on the slab but are arranged anew, and its energy is taken against the layer alone, as its own search arranged it, which needn't be the lowest way. What is added can squeeze the spectators into the rest of a small cell, which can cost more than on a wide face at this coverage. Only a metal atom that is added, bare or in a complex, may bond to spectators, and not if one of its ligands is their like. Any other bond to one counts as another species, and so as another step. Whether such a layer would form, or last at a process's temperature, isn't tested here.", "the_layer_alone_in_rev-vdW-DF2": {"copies_by_their_bonds": {"C to 1 Si": 8, "C to 1 Ir": 4}}, "known_errors": ["Against 9 binding energies of H, O and small molecules on Ru, Rh and Ir, derived from measurements, the mean absolute error was 0.33 eV (29% of the mean size) in rev-vdW-DF2, 0.49 (43%) in r²SCAN+rVV10, 0.33 (29%) in optB88-vdW and 0.29 (25%) in RPBE. In rev-vdW-DF2, all of them were too strong. RPBE's error is mostly that of NH₃ and two alkanes, which it binds too weakly or not at all. In rev-vdW-DF2, 7 differences between them of over 0.2 eV (0.61 on average) were 25% off, and 100% had the right sign. So rev-vdW-DF2 missed our pass mark (0.2 eV and 25%, with differences under 50% off and 85% right in sign). Trends between faces are barely tested. No measured case had a halogen, a precursor or a large ligand, or was on Mo or a compound.", "In all 26 whole reactions that were checked against tabulated enthalpies (of metal halides, carbonyls and RuO₄), all four methods put the way from the gaseous precursor to the film too far uphill, by a mean 1.6 to 1.9 eV a molecule (47% to 57% of the mean size). Their spread doesn't show this error, and how it's shared among the steps is unknown.", "That check is of clean faces. Among spectators only two values were checked, water's binding among O on Ru and CO's barrier to burning among O on Rh (with 0.44 of a layer, against the measured 0.5), and the mean absolute error was 0.18 eV (20% of the mean size) in rev-vdW-DF2, 0.33 (37%) in r²SCAN+rVV10, 0.18 (21%) in optB88-vdW and 0.27 (30%) in RPBE. These are too few for a pass.", "A lower arrangement may exist. A fragment that is no step's reactant has seldom had such a start.", "Of 161 random states and tops on covered faces, a search twice as long from another seed found one lower by over 0.1 eV for 29 (18%), by 1.12 eV at most, and only a higher one for 25. It found one for 1 of the 2 that had none.", "In 14 random cases with no spin in the narrower cells, VASP's r²SCAN+rVV10 gave the saddles' heights over their two ends within 0.008 eV of this program's on average (1.0% of their mean size), and 0.04 eV at worst."], "search": "The learned potential PET-MAD relaxed 56 starts, and then 32 changes to the lowest. The starts brought the free molecule down onto the layer or into a hole in it, or took its poses from the clean face, so a lower form may lie behind a barrier. Some were set aside, as it broke up (2 starts). Another learned potential relaxed the lowest again. DFT relaxed 5 of the proposed structures.", "reaction": "IrCl(CO)3(g) → IrCl(CO)3*", "its_energy_eV": {"covered": {"rev-vdW-DF2": -0.48, "r²SCAN+rVV10": -0.58, "optB88-vdW": -0.67, "RPBE": 0.25, "range": "0.92 eV, 186% of their mean size (0.19 eV without RPBE)", "signs": "differ, but only by RPBE's"}, "clean": {"rev-vdW-DF2": -2.97, "r²SCAN+rVV10": -3.44, "optB88-vdW": -2.88, "RPBE": -1.57}}, "rise_from_the_clean_face_eV": {"rev-vdW-DF2": 2.48, "r²SCAN+rVV10": 2.86, "optB88-vdW": 2.21, "RPBE": 1.82, "range": "1.04 eV, 44% of their mean size (0.65 eV without RPBE)", "signs": "agree"}, "in_rev-vdW-DF2": {"bonded": "it lies clear of the slab", "bonded_on_the_clean_face": "Ir to 2 Ir and 1 Si; C to 1 Ir; Cl to 1 Si", "bonds_to_the_slab_Å": "none, and the nearest contact is 5.16 Å", "own_bonds_Å": {"Ir1–C2": 1.93, "C2–O3": 1.14, "Ir1–C4": 1.86, "C4–O5": 1.16, "Ir1–C6": 1.93, "C6–O7": 1.14, "Ir1–Cl8": 2.34}, "bader_charge_e": -0.04, "bader_charges_e": {"Ir1": 0.7, "C2": 1.02, "O3": -1.07, "C4": 0.96, "O5": -1.1, "C6": 1.02, "O7": -1.07, "Cl8": -0.49}, "work_function_eV": {"the_layer_alone": 4.38, "with_it": 4.5}, "wavenumbers_cm-1": "13 16 27 30 40 48 62 77 90 92 105 331 358 388 408 473 492 516 533 572 578 2013 2030 2103", "to_the_nearest_spectators_Å": ["C2–H(l) 2.95", "Cl8–H(l) 2.98", "O5–H(l) 3.05"], "structure_Å": "Ir1 0.00 0.00 4.63; C2 1.46 -1.24 4.85; O3 2.33 -1.94 5.10; C4 -1.26 -1.37 4.59; O5 -2.03 -2.22 4.52; C6 -1.35 1.33 4.99; O7 -2.11 2.12 5.31; Cl8 1.58 1.72 4.49; H(l) 1.57 -2.78 2.33; H(l) 3.00 0.20 2.35; H(l) -3.81 -1.41 2.18"}, "notes": ["IrCl(CO)3* is bound differently on the clean face (Ir to 2 Ir and 1 Si; C to 1 Ir; Cl to 1 Si), so the two faces' values are of unlike states."], "doubts": ["Some of these results are doubtful; see the notes after them."], "notes_on_the_results": {"doubts": ["In rev-vdW-DF2 2 of 5 starts of IrCl(CO)3* didn't stay as they were. The lowest of those became IrCl(CO)2* + CO*, 0.34 eV below the given state, which may be short-lived.", "In rev-vdW-DF2 3 of 5 starts of IrCl(CO)3* on the clean face didn't stay as they were. The lowest of those became IrCl(CO)2* + CO*, 0.33 eV below the given state, which may be short-lived.", "On PET-MAD 38 of 112 starts of IrCl(CO)3* on the clean face broke up, so it may split as it lands. Its state is only the lowest that stayed whole."]}, "run_times": ["a search for a fragment's layers with the learned potential PET-MAD (176 atoms): 4,402 s on 16 vCPUs (AMD EPYC).", "anneals by molecular dynamics, and relaxations with a learned potential, and not DFT (144 atoms): 123 s on one shared H100.", "relaxations with a learned potential, and not DFT, 2 runs (144 to 152 atoms): 2 s each on one shared H100.", "rev-vdW-DF2 relaxation of a slab in our DFT code, 9 runs (144 to 152 atoms): 119 to 984 s each on 16 vCPUs (AMD EPYC, Intel Xeon).", "rev-vdW-DF2 single point on a slab in our DFT code, with a search for lower electronic states, 4 runs (144 to 152 atoms): 44 to 779 s each on 16 vCPUs (AMD EPYC, Intel Xeon).", "a search for a fragment's poses with the learned potential PET-MAD (104 atoms): 1,069 s on 16 vCPUs (AMD EPYC).", "a search for a fragment's poses among spectators with the learned potential PET-MAD (152 atoms): 2,156 s on 16 vCPUs (Intel Xeon).", "r²SCAN+rVV10 single point on a slab in our DFT code, with a search for lower electronic states, 3 runs (144 to 152 atoms): 213 to 288 s each on 16 vCPUs (AMD EPYC, Intel Xeon).", "optB88-vdW single point on a slab in our DFT code, with a search for lower electronic states, 3 runs (144 to 152 atoms): 58 to 121 s each on 16 vCPUs (AMD EPYC, Intel Xeon).", "RPBE single point on a slab in our DFT code, with a search for lower electronic states, 3 runs (144 to 152 atoms): 41 to 64 s each on 16 vCPUs (AMD EPYC, Intel Xeon).", "rev-vdW-DF2 force constants of an adsorbate by finite differences in our DFT code, 2 runs (152 atoms): 791 to 813 s each on 16 vCPUs (Intel Xeon).", "rev-vdW-DF2 relaxation with a molecule's height held in our DFT code, with the learned potential PET-MAD choosing the steps (152 atoms): 320 s on 16 vCPUs (AMD EPYC)."]}